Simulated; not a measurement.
{"formula": "LiCdRuF6", "space_group": "P-31c", "property": "Mössbauer parameters", "of": {"nucleus": "99Ru"}, "method": {"name": "r²SCAN", "program": "dft", "known_error": "In our tests its isomer shifts missed 11 measured ones by 0.06 mm/s on average, of a range of 1.9."}, "notes": ["The parameters are for atoms at rest. Velocities are for the γ ray of 89.4 keV. The coupling is eQVzz, for the excited level's tabulated quadrupole moment Q of +231 mb (Stone, IAEA, INDC(NDS)-0833, 2021).", "The hyperfine field rests on the calculated magnetic order, leaves out its orbital and dipolar parts, which can be as large, and isn't given as a value. In our tests on two oxides, with parallel spins, it was 0.9 and 2.9 times the measured one.", "The isomer shift is against Ru metal, from the density at the nucleus by a straight line that is fitted to the measured shifts of 11 sites. Four of those are complex ions, which we calculated in salts of our own choice. We haven't compared this nucleus's calculated couplings with measured ones.", "The gradients are those of the magnetic state, whose order, uneven filling of the orbitals or slight distortion can give a site a gradient or an asymmetry that the structure's symmetry forbids.", "The gradient at Ru depends on how its open d shell is filled, which spin–orbit coupling, left out here, can change. In our tests on four salts of Fe with nearly degenerate d orbitals, the splittings were mostly 1.6 to 3 times too large.", "The remaining notes are on the crystal's structure and ground state.", "r²SCAN can choose the wrong magnetic order, or give one to a crystal that really has none."], "caution": "The crystal's structure or ground state is in some doubt; see the notes after the results.", "structure": {"cell": {"a": 5.193, "c": 9.572}, "sites": [["Li", "2c", "1/3", "2/3", 0.25], ["Cd", "2b", 0, 0, 0], ["Ru", "2d", "2/3", "1/3", 0.25], ["F", "12i", 0.0021, 0.3506, 0.6367]], "relaxed_in": "r²SCAN", "starting_structure": "a calculated one from the Alexandria database"}, "values": {"sites": {"Ru": {"isomer_shift_mm_per_s": -0.76, "quadrupole_coupling_mm_per_s": 1.49, "Vzz_1e21_V_per_m2": 19.2, "asymmetry": 0, "Vzz_axis": "along c", "contact_hyperfine_field_T": null}}}, "ground_state": {"method": "r²SCAN", "program": "dft", "energy_above_hull_meV_per_atom": 30, "magnetic_order": "ferromagnetic", "kind_of_order_is_decided_in_this_method": false}, "notes_on_the_results": {"notes": ["At Ru the calculation gives a contact hyperfine field of −23.0 T, counted as positive along the crystal's net spin moment.", "By Löwdin's projections, Ru's d orbitals hold 6.22 electrons, and dxy + dx²−y² − (dxz + dyz)/2 − dz² is +0.47, with z along the axis of Vzz. These counts move charge from anions to cations, so they compare only between sites with like neighbours, and to about 0.03 electron. A positive imbalance makes Vzz more positive, but uneven p orbitals, which aren't counted, often outweigh it.", "The remaining notes are on the crystal's structure and ground state.", "The magnetic order is undecided, since the lowest states are too close to rank with confidence.", "Without a U, the gap in r²SCAN of a compound with moments on an open d shell can be several times too narrow.", "The ground state leaves out spin–orbit coupling, which is strong on Ru, and can change or remove the moments, and with them the order and any gap."]}, "run_times": {"this_property": ["r²SCAN single point with electric field gradients (18 atoms, 196 k-points, spin-polarised): 14 s on 16 vCPUs (Intel Xeon).", "r²SCAN single point (18 atoms, 196 k-points, spin-polarised): 22 s on 16 vCPUs (Intel Xeon).", "Together these used 9.6 vCPU-minutes."]}}